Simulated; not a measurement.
{"formula": "C22H24N4NiO8", "space_group": "P-1", "property": "Bader charges", "method": {"name": "r²SCAN+rVV10, with Bader's analysis of the density", "program": "our DFT code", "known_error": "In our tests on over 100 crystals, our DFT code's and VASP's mean charges of an element differed by 0.01 e in the median, and by about 0.3 e at most, in perchlorates, where our DFT code's match a calculation with all the electrons."}, "notes": ["Sites are numbered by element in the order of the structure's list, and are given only where an element's atoms differ by 0.05 e or more.", "A Bader charge is not an oxidation state: in a salt it's usually smaller, and in an alloy it also counts how the atoms share the space.", "Our own script averages the atoms' charges, and gives any maximum of the density on a bond between two like atoms of a non-metal or metalloid to those atoms.", "The remaining notes are on the crystal's structure and ground state.", "Without a U, the gap in r²SCAN+rVV10 of a compound with moments on an open d shell can be several times too narrow.", "r²SCAN+rVV10 can choose the wrong magnetic order, or give one to a crystal that really has none."], "caution": "The crystal's structure or ground state is in some doubt; see the notes after the results.", "values": {"mean_charges_e": {"N": -1.33, "H": 0.26, "Ni": 1.35, "C": 0.35, "O": -1.26}, "charges_of_unlike_sites_e": {"N1": -1.29, "N2": -1.38, "H1": 0.08, "H2": 0.61, "H3": 0.05, "H4": 0.14, "H5": 0.63, "H6": 0.63, "H7": 0.07, "H8": 0.11, "H9": 0.64, "H10": 0.07, "H11": 0.05, "H12": 0.08, "C1": -0.02, "C2": -0.03, "C3": 0.42, "C4": 1.11, "C5": -0.02, "C6": 0.36, "C7": 1.72, "C8": 0.01, "C9": 0.0, "C10": 0.35, "C11": 0.0}, "mean_basin_volumes_Å3": {"N": 12.2, "H": 4.6, "Ni": 8.9, "C": 10.1, "O": 17.0}}, "structure": {"cell": {"a": 7.281, "b": 8.832, "c": 9.171, "alpha": 78.99, "beta": 80, "gamma": 69.93}, "sites": [["N", "2i", 0.1453, 0.9513, 0.7916], ["N", "2i", 0.2946, 0.7902, 0.6168], ["H", "2i", 0.0438, 0.297, 0.7051], ["H", "2i", 0.0495, 0.5988, 0.0398], ["H", "2i", 0.1147, 0.4118, 0.44], ["H", "2i", 0.2305, 0.6936, 0.8441], ["H", "2i", 0.2154, 0.7088, 0.1018], ["H", "2i", 0.2352, 0.4378, 0.0428], ["H", "2i", 0.2717, 0.2355, 0.2478], ["H", "2i", 0.2797, 0.7284, 0.3464], ["H", "2i", 0.3692, 0.8007, 0.0687], ["H", "2i", 0.3711, 0.9352, 0.3101], ["H", "2i", 0.3866, 0.0507, 0.9081], ["H", "2i", 0.4596, 0.4744, 0.2444], ["Ni", "1a", 0, 0, 0], ["C", "2i", 0.1131, 0.218, 0.6204], ["C", "2i", 0.153, 0.2813, 0.4724], ["C", "2i", 0.1647, 0.0491, 0.6557], ["C", "2i", 0.2243, 0.8006, 0.763], ["C", "2i", 0.2441, 0.1805, 0.362], ["C", "2i", 0.2573, 0.949, 0.5436], ["C", "2i", 0.2994, 0.1621, 0.9579], ["C", "2i", 0.2994, 0.0123, 0.3956], ["C", "2i", 0.3785, 0.63, 0.4129], ["C", "2i", 0.3976, 0.6435, 0.5577], ["C", "2i", 0.481, 0.4864, 0.3551], ["O", "2i", 0.1197, 0.1815, 0.9985], ["O", "2i", 0.1618, 0.5339, 0.093], ["O", "2i", 0.2276, 0.8166, 0.1009], ["O", "2i", 0.3854, 0.2593, 0.9701]], "relaxed_in": "r²SCAN+rVV10", "starting_structure": "a measured one from the Crystallography Open Database"}, "ground_state": {"method": "r²SCAN+rVV10", "program": "our DFT code", "energy_above_hull_meV_per_atom": 154, "magnetic_order": "ferromagnetic", "kind_of_order_is_decided_in_this_method": false}, "notes_on_the_results": {"notes": ["The basins leave out 3% of the cell, where the density is under 0.001 electrons per bohr³.", "The remaining notes are on the crystal's structure and ground state.", "Its volume ends 5% smaller than in the measured structure from which it began. The calculation leaves out thermal and zero-point expansion.", "The magnetic order is undecided, since the lowest states are too close to rank with confidence. The spins lie 7.3 Å or more apart and hardly couple, so they would be paramagnetic at all but the lowest temperatures."]}, "run_times": {"this_property": ["Our DFT code, r²SCAN+rVV10 single point with Bader charges (59 atoms, 80 k-points, spin-polarised): 2.1 min on 16 vCPUs (AMD EPYC)."]}}